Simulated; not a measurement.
{"formula": "NaAgCrBr6", "space_group": "P312", "property": "magnetocrystalline anisotropy and orbital moments", "method": {"name": "r²SCAN with spin–orbit coupling, by second variation with a local stand-in for r²SCAN's exchange–correlation kernel in the spins' response", "program": "dft", "known_error": "On 20 ferromagnetic metals in our tests, given their measured structures and orders, it had the measured easy direction for 15 and the anisotropy constant within a factor of two for 10, but another order can reverse its sign."}, "notes": ["The finest k-mesh has 1,536 points, with 139 empty bands and a smearing of 0.1 eV.", "The remaining notes are on the crystal's structure and ground state.", "r²SCAN+U+rVV10 can choose the wrong magnetic order, or give one to a crystal that really has none."], "caution": "The crystal's structure or ground state is in some doubt; see the notes after the results.", "values": {"anisotropy_constant_MJ_per_m3": null}, "structure": {"cell": {"a": 6.741, "c": 6.23}, "sites": [["Na", "1a", 0, 0, 0], ["Ag", "1d", "1/3", "2/3", 0.5], ["Cr", "1f", "2/3", "1/3", 0.5], ["Br", "6l", 0.3708, 0.0241, 0.7362]], "relaxed_in": "r²SCAN+U+rVV10 (U = 1 eV on Cr)", "starting_structure": "a calculated one from the Alexandria database"}, "ground_state": {"method": "r²SCAN+U+rVV10", "program": "dft", "energy_above_hull_meV_per_atom": 63, "magnetic_order": "ferrimagnetic"}, "notes_on_the_results": {"notes": ["None of the figures below is given as a value, since it is an oxide or a halide that comes out as a metal, which is often false and then spoils the anisotropy.", "Spin–orbit coupling is added to the collinear state by second variation. In r²SCAN the spin moments within atomic spheres are Ag −0.27, Cr 2.83, Br −0.11 μB. This calculation leaves out the U, so its moments and gap differ from the ground state's. The net spin moment gives μ₀M = 0.10 T.", "The easy axis comes out as c. Spins at right angles to it, along [1 −1 0], cost 0.114 meV per magnetic atom more, so K = 0.074 MJ/m³, to within about 0.028 from the k-points and their smearing.", "Orbital moments within atomic spheres, in second variation, with the spins along c and then along [1 −1 0], and positive where parallel to the atom's spin: Ag 0.033 and 0.024; Cr 0.010 and 0.012; Br 0.011 and 0.011 μB.", "The remaining notes are on the crystal's structure and ground state.", "The crystal comes out as a metal with its U, which suits insulators: a U favours moments, and an order of charges or orbitals that would open a gap can be missed."]}, "run_times": {"this_property": ["r²SCAN single point with force-theorem magnetic anisotropy, 2 runs (9 atoms, 192 k-points, spin-polarised): 69 s and 5.3 min (1,536-point k-mesh for the non-self-consistent bands) on 16 vCPUs (Intel Xeon).", "pymatgen, Ewald sums of magnetic dipoles: 1 s on 4 vCPUs (AMD EPYC).", "Together these used 1.7 vCPU-hours."]}}